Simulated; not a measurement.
{"material": "amorphous SiO₂/largely crystalline HfO₂ with an oxide layer of 50% Mg and 50% Zr", "family": "dipole layers between amorphous silica and largely crystalline hafnia", "design": {"dopant": "Zr", "codopant": "Mg", "share": 50}, "added_cations_1e14_per_cm2": {"Mg": 3.63, "Zr": 3.63}, "method": "Learned potentials made this structure. NEP89 quenched the two films, and PET-MAD relaxed them, and then, with every mass set to 25 u, melted the middle of the stack at 5000 K, held it at 3200 K for 4.5 ps, cooled it to 1400 K in 9 ps and then to 100 K, and relaxed it. r²SCAN at 500 eV (PAW, Γ point, dipole correction) then relaxed it for up to 12 steps, towards 0.12 eV/Å. Atoms tagged 0 stayed where the potentials put them, and those tagged 2 moved as one body. The undoped stacks' and crystalline oxides' values were calculated beforehand in the DFT code, with the same PAW files. A threshold shift is the vacuum step of a blank, which is the same stack with a layer of HfO₂, less this stack's.", "check_against_measurements": "This method missed its check: for six elements, differences between mean shifts were 0.32 V off, where 0.25 was allowed and predicting no change gives 0.44. That supports a large change's direction, and not its size. The other quantities are unchecked. No measured shift was compared for Zr.", "limits": "There is no silicon channel, gate metal or fixed charge, and the layer was put at the interface by hand. The potentials have no explicit long-range electrostatics. PET-MAD's energies favour large dipoles more than r²SCAN's do, so it probably exaggerates differences between layers. The slab's free faces can set its gap. The melt's height is fixed by an assumed volume for each oxide, which the added thickness mostly repeats.", "note": "This is one small glass. Its step scatters from glass to glass by 0.6 to 1.2 V, depending on the layer, so only the mean of many is a prediction. A state's shares are as the DFT code divides it among the atoms, and another division would give other shares.", "zero_of_the_shifts": "The blank only adds HfO₂ to HfO₂, which should shift nothing, yet its vacuum step lies 0.26 ± 0.05 V from that of the stack with no layer, for an unknown cause. So the zero of these shifts is unsure by about that much, and those from the blank were mostly more negative than the measured ones. This layer's mean shift is negative from the blank and positive from the stack with no layer, so the calculation doesn't show which way it moves a threshold.", "threshold_shift_of_all_cells_V": {"mean": -0.186, "standard_error": 0.068, "cells": 127, "mean_from_the_stack_with_no_layer": 0.075}, "r2SCAN": {"vacuum_step_hafnia_less_silica_eV": -2.516, "slab_gap_eV": 3.241, "highest_filled_state_shares": {"O": 0.95, "Si": 0.03, "Hf": 0.0, "Mg": 0.02, "Zr": 0.0}, "lowest_empty_state_shares": {"O": 0.42, "Si": 0.0, "Hf": 0.55, "Mg": 0.0, "Zr": 0.03}, "threshold_shift_V": 0.739, "largest_force_left_eV_per_angstrom": 0.107, "dopants": {"Mg": {"effective_coordination_number": 3.92, "oxygen_bond_angstrom": 2.011, "share_of_its_oxygens_on_Si": 0.79, "share_of_its_oxygens_on_Hf": 0.29}, "Zr": {"effective_coordination_number": 5.86, "oxygen_bond_angstrom": 2.115, "share_of_its_oxygens_on_Si": 0.3, "share_of_its_oxygens_on_Hf": 0.74}}, "Si_O_Si_bridges": 41, "oxygens_on_one_Si": 14, "O_O_bonds": 0}, "structure_from_the_learned_potentials": {"cell_angstrom": [10.5, 10.5, 29.0], "elements": "O O Si O Si Si Si O O O O Si O O O O O O O Si O Si O Si O Si Si O O Si O Si O O O O O Si O O Si O Si Si O O Si O O O O Si Si O O O Si O Si O O O O O O O O Si O Si Si O O O O O Hf O O Hf Hf Hf O O Hf O O O O O Hf O O Hf Hf Hf Hf O O O O O Hf O Hf O O O Hf O O O O O O O Hf Hf Hf Hf Hf O Hf Hf O O O O O O Hf O O Hf O O O Hf O O Hf O O O O O O Mg O O Zr Zr O Zr O Zr O O O Mg Mg O Mg O", "tags": "10101110010010010110101010010010010000111011101000000100111001110110001011212111111121122221121212111121122121122222111111212111111121111221111111111111111111111111", "positions_angstrom": [[3.36, 1.19, 9.968], [4.858, 1.587, 7.669], [4.962, 6.773, 9.561], [4.294, 5.002, 6.747], [0.498, 4.095, 11.553], [3.381, 0.566, 11.438], [10.27, 8.092, 14.247], [9.667, 4.363, 6.151], [8.791, 8.791, 8.295], [10.364, 5.513, 12.075], [9.619, 6.216, 7.815], [8.195, 3.984, 6.772], [4.469, 5.615, 10.663], [8.882, 0.385, 5.2], [7.023, 5.058, 6.416], [9.982, 3.579, 10.392], [2.601, 3.229, 5.936], [4.231, 9.684, 11.434], [7.57, 2.302, 10.434], [2.325, 1.642, 6.036], [3.706, 8.0, 14.129], [7.65, 1.052, 6.046], [3.946, 1.802, 12.338], [9.894, 7.629, 8.551], [3.517, 1.851, 14.808], [5.708, 5.776, 7.004], [1.197, 8.036, 6.275], [6.92, 7.407, 14.95], [0.794, 8.129, 7.873], [0.125, 5.529, 6.721], [6.729, 10.335, 10.838], [8.999, 10.402, 8.3], [2.305, 1.253, 7.639], [2.491, 7.096, 11.408], [0.942, 1.291, 5.294], [7.701, 0.554, 7.598], [5.988, 5.991, 8.592], [3.509, 1.893, 8.546], [5.841, 2.967, 13.487], [8.417, 7.273, 12.413], [3.06, 5.644, 11.589], [0.524, 9.231, 5.423], [5.804, 9.139, 11.368], [4.798, 1.735, 13.743], [0.596, 2.982, 12.731], [8.339, 3.732, 8.369], [7.935, 6.66, 13.867], [3.242, 3.494, 8.556], [4.696, 9.592, 7.112], [5.389, 7.23, 6.342], [7.774, 2.646, 5.993], [4.857, 0.524, 6.411], [4.173, 8.086, 7.02], [7.607, 4.831, 10.752], [3.883, 7.493, 8.514], [3.593, 0.827, 5.427], [8.369, 3.672, 9.992], [5.783, 7.923, 10.316], [9.893, 7.006, 11.72], [1.544, 5.079, 7.381], [6.196, 0.616, 5.512], [8.613, 0.872, 12.404], [2.03, 4.461, 11.103], [9.995, 7.42, 10.175], [0.556, 6.672, 5.654], [9.145, 0.34, 9.834], [0.944, 8.089, 15.383], [10.387, 0.167, 5.78], [2.803, 8.039, 6.159], [2.924, 4.26, 7.151], [8.037, 0.826, 10.949], [10.269, 0.291, 7.39], [5.079, 2.977, 20.364], [8.542, 1.143, 21.034], [6.16, 4.647, 21.976], [2.083, 10.232, 17.035], [1.885, 6.394, 22.953], [5.095, 6.414, 20.537], [10.073, 6.432, 19.036], [8.557, 7.957, 18.782], [3.426, 6.474, 18.127], [3.671, 1.289, 16.806], [5.171, 5.236, 18.181], [8.509, 8.143, 20.92], [9.57, 1.145, 22.731], [9.351, 1.019, 17.046], [10.339, 4.684, 17.026], [6.158, 1.147, 21.983], [8.356, 2.895, 23.078], [3.215, 8.145, 22.914], [7.048, 6.399, 21.358], [1.698, 7.64, 18.267], [0.342, 8.007, 12.715], [1.885, 9.891, 22.956], [4.17, 8.113, 21.173], [7.049, 2.896, 21.358], [2.047, 2.974, 18.91], [8.354, 6.389, 23.073], [7.434, 6.217, 19.356], [9.896, 8.717, 17.457], [5.461, 5.146, 15.443], [0.17, 10.491, 19.341], [9.572, 4.645, 22.718], [9.424, 6.739, 14.64], [5.788, 3.17, 18.143], [3.211, 1.143, 22.904], [0.134, 2.887, 22.015], [7.391, 4.273, 17.173], [7.049, 9.897, 21.361], [8.628, 4.579, 20.912], [2.756, 6.507, 21.164], [8.354, 9.891, 23.084], [0.133, 6.392, 22.017], [0.132, 9.891, 22.026], [6.158, 8.147, 21.985], [0.845, 4.64, 23.791], [4.034, 4.752, 21.059], [4.089, 1.188, 21.0], [5.539, 9.648, 18.342], [8.911, 4.819, 18.723], [3.754, 6.117, 14.964], [8.56, 6.495, 17.182], [9.57, 8.145, 22.727], [6.481, 6.28, 16.958], [3.213, 4.647, 22.903], [8.83, 2.993, 15.002], [3.771, 3.046, 17.806], [2.648, 9.759, 21.028], [5.333, 1.123, 18.4], [4.622, 7.249, 16.549], [1.897, 9.613, 18.967], [7.583, 10.004, 19.28], [0.845, 1.145, 23.8], [9.103, 1.154, 19.075], [1.657, 2.298, 17.022], [2.374, 5.849, 16.437], [10.258, 2.904, 18.809], [1.884, 2.892, 22.951], [0.844, 8.139, 23.798], [5.153, 9.923, 20.485], [10.297, 2.745, 16.432], [2.747, 4.834, 19.283], [2.875, 1.032, 19.207], [2.636, 2.863, 21.036], [0.478, 1.348, 14.927], [9.542, 9.481, 14.571], [4.813, 10.009, 16.484], [1.907, 1.739, 13.532], [7.371, 5.166, 13.646], [6.1, 8.565, 12.824], [0.17, 10.116, 16.121], [5.41, 8.915, 14.681], [6.775, 8.199, 17.74], [0.284, 6.72, 17.009], [5.488, 0.321, 13.992], [6.913, 3.624, 15.129], [3.94, 8.404, 18.989], [3.556, 5.291, 13.131], [2.075, 0.113, 12.285], [6.288, 4.498, 12.048], [9.61, 1.92, 13.525], [7.542, 2.788, 19.299], [2.456, 8.615, 12.491], [5.754, 2.386, 16.235]]}, "structure_after_r2SCAN": {"cell_angstrom": [10.5, 10.5, 29.0], "elements": "O O Si O Si Si Si O O O O Si O O O O O O O Si O Si O Si O Si Si O O Si O Si O O O O O Si O O Si O Si Si O O Si O O O O Si Si O O O Si O Si O O O O O O O O Si O Si Si O O O O O Hf O O Hf Hf Hf O O Hf O O O O O Hf O O Hf Hf Hf Hf O O O O O Hf O Hf O O O Hf O O O O O O O Hf Hf Hf Hf Hf O Hf Hf O O O O O O Hf O O Hf O O O Hf O O Hf O O O O O O Mg O O Zr Zr O Zr O Zr O O O Mg Mg O Mg O", "tags": "10101110010010010110101010010010010000111011101000000100111001110110001011212111111121122221121212111121122121122222111111212111111121111221111111111111111111111111", "positions_angstrom": [[3.339, 1.231, 9.968], [4.858, 1.587, 7.669], [5.027, 6.881, 9.547], [4.294, 5.002, 6.747], [0.56, 4.407, 11.502], [3.513, 0.784, 11.472], [10.389, 8.556, 14.157], [9.667, 4.363, 6.151], [8.791, 8.791, 8.295], [10.445, 5.793, 12.14], [9.619, 6.216, 7.815], [8.195, 3.984, 6.772], [4.6, 5.799, 10.777], [8.882, 0.385, 5.2], [7.023, 5.058, 6.416], [10.064, 3.883, 10.339], [2.601, 3.229, 5.936], [4.328, 9.883, 11.48], [7.708, 2.474, 10.501], [2.325, 1.642, 6.036], [3.789, 8.409, 14.078], [7.65, 1.052, 6.046], [4.141, 2.106, 12.195], [9.894, 7.629, 8.551], [3.701, 2.316, 14.673], [5.708, 5.776, 7.004], [1.197, 8.036, 6.275], [7.07, 7.93, 14.944], [0.794, 8.129, 7.873], [0.125, 5.529, 6.721], [6.804, 10.509, 10.852], [8.999, 10.402, 8.3], [2.305, 1.253, 7.639], [2.637, 7.391, 11.344], [0.942, 1.291, 5.294], [7.701, 0.554, 7.598], [5.988, 5.991, 8.592], [3.509, 1.893, 8.546], [5.975, 3.398, 13.395], [8.524, 7.686, 12.285], [3.122, 5.924, 11.603], [0.524, 9.231, 5.423], [5.879, 9.3, 11.341], [4.97, 2.13, 13.608], [0.676, 3.281, 12.655], [8.339, 3.732, 8.369], [7.986, 7.193, 13.758], [3.242, 3.494, 8.556], [4.696, 9.592, 7.112], [5.389, 7.23, 6.342], [7.774, 2.646, 5.993], [4.857, 0.524, 6.411], [4.173, 8.086, 7.02], [7.697, 5.044, 10.691], [3.883, 7.493, 8.514], [3.593, 0.827, 5.427], [8.438, 3.846, 9.978], [5.818, 8.092, 10.263], [10.013, 7.282, 11.711], [1.544, 5.079, 7.381], [6.196, 0.616, 5.512], [8.766, 1.028, 12.389], [2.093, 4.778, 11.059], [10.122, 7.514, 10.147], [0.556, 6.672, 5.654], [9.179, 0.404, 9.814], [1.08, 8.567, 15.281], [10.387, 0.167, 5.78], [2.803, 8.039, 6.159], [2.924, 4.26, 7.151], [8.14, 0.972, 10.951], [10.269, 0.291, 7.39], [5.305, 3.65, 20.254], [8.761, 1.81, 20.918], [6.389, 5.324, 21.856], [2.243, 10.842, 16.928], [2.114, 7.07, 22.833], [5.314, 7.095, 20.433], [10.266, 7.015, 18.946], [8.743, 8.572, 18.668], [3.627, 7.135, 18.06], [3.848, 1.914, 16.699], [5.359, 5.867, 18.111], [8.737, 8.798, 20.798], [9.799, 1.821, 22.611], [9.565, 1.592, 16.948], [10.485, 5.26, 16.889], [6.387, 1.823, 21.864], [8.585, 3.571, 22.958], [3.444, 8.822, 22.795], [7.277, 7.076, 21.238], [1.895, 8.272, 18.206], [0.47, 8.341, 12.639], [2.114, 10.567, 22.837], [4.4, 8.794, 21.069], [7.278, 3.572, 21.239], [2.243, 3.638, 18.776], [8.583, 7.066, 22.954], [7.636, 6.824, 19.256], [10.1, 9.303, 17.386], [5.57, 5.661, 15.389], [0.37, 11.111, 19.254], [9.801, 5.322, 22.598], [9.481, 7.252, 14.533], [5.963, 3.807, 18.038], [3.44, 1.819, 22.784], [0.363, 3.563, 21.895], [7.556, 4.881, 17.026], [7.278, 10.573, 21.242], [8.859, 5.224, 20.806], [2.975, 7.186, 21.048], [8.583, 10.567, 22.964], [0.362, 7.069, 21.898], [0.361, 10.567, 21.906], [6.387, 8.823, 21.865], [1.074, 5.316, 23.671], [4.257, 5.423, 20.939], [4.309, 1.861, 20.858], [5.745, 10.3, 18.242], [9.088, 5.408, 18.594], [3.853, 6.56, 14.926], [8.753, 7.099, 17.1], [9.8, 8.822, 22.607], [6.672, 6.875, 16.864], [3.442, 5.323, 22.783], [8.953, 3.466, 14.881], [3.955, 3.688, 17.698], [2.866, 10.431, 20.915], [5.511, 1.77, 18.358], [4.788, 7.838, 16.428], [2.101, 10.253, 18.861], [7.8, 10.652, 19.161], [1.074, 1.822, 23.68], [9.328, 1.778, 18.961], [1.861, 2.953, 16.87], [2.536, 6.407, 16.453], [10.465, 3.516, 18.688], [2.113, 3.568, 22.831], [1.073, 8.816, 23.678], [5.377, 10.587, 20.394], [10.478, 3.308, 16.282], [2.946, 5.487, 19.201], [3.042, 1.69, 19.075], [2.865, 3.527, 20.917], [0.64, 1.847, 14.861], [9.721, 9.982, 14.462], [4.97, 10.612, 16.418], [2.048, 2.142, 13.452], [7.4, 5.701, 13.557], [6.181, 8.733, 12.811], [0.348, 10.639, 16.002], [5.48, 9.345, 14.653], [6.937, 8.796, 17.672], [0.488, 7.282, 16.968], [5.646, 0.708, 13.88], [7.049, 4.156, 15.006], [4.146, 9.08, 18.887], [3.505, 5.62, 13.184], [2.245, 0.412, 12.404], [6.308, 4.93, 11.937], [9.682, 2.231, 13.452], [7.758, 3.47, 19.179], [2.573, 8.894, 12.46], [5.9, 2.952, 16.16]]}, "run_times": ["melt and quench of 2 cells with the learned potential PET-MAD, 64 runs (164 atoms): 2,145 to 4,724 s each on 4 vCPUs (AMD EPYC, Intel Xeon).", "r²SCAN relaxation, 127 runs (164 atoms): 98 to 1,416 s each on 16 vCPUs (AMD EPYC, Intel Xeon).", "HSE06 single point, 4 runs (164 atoms): 370 to 740 s each on 16 vCPUs (AMD EPYC, Intel Xeon)."]}